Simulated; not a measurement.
{"formula": "Ag2RhF5", "space_group": "Cmcm", "property": "effective masses", "method": {"name": "r²SCAN without spin–orbit coupling or phonons, as the bare bands' conductivity masses, averaged over each edge's carriers at 300 K", "program": "The DFT code and BoltzTraP2 26.3.1"}, "notes": ["A carrier's mass is the harmonic mean over directions.", "The distance to the next band is the least at one k-point, among the states within 0.1 eV of the edge.", "Coordinates of k are in the reciprocal axes of the conventional cell.", "The remaining notes are on the crystal's structure and ground state.", "r²SCAN puts Cu's and Ag's filled d levels too high, so such a compound's gap is typically 1 to 2 eV too narrow, and can close."], "caution": "Some of these results are doubtful; see the notes after them.", "structure": {"cell": {"a": 3.992, "b": 12.579, "c": 10.176}, "sites": [["Ag", "8f", 0, 0.1298, 0.1046], ["Rh", "4c", 0, 0.838, 0.25], ["F", "4c", 0, 0.3182, 0.25], ["F", "8f", 0, 0.0522, 0.6137], ["F", "8f", 0, 0.2732, 0.6113]], "relaxed_in": "r²SCAN", "starting_structure": "a calculated one from the Alexandria database"}, "values": {"electron_mass_mₑ": 0.77, "electron_masses_by_direction_mₑ": {"along a": 0.29, "along b": 4.5, "along c": 5.7}, "electron_density_of_states_mass_mₑ": 1.6, "effective_density_of_conduction_states_at_300_K_per_cm3": 5.1e+19, "conduction_bottom_at": "Γ", "distance_to_the_next_conduction_band_eV": 0.0, "hole_mass_mₑ": 7.0, "hole_masses_by_direction_mₑ": {"along b": 5.7, "along c": 6.5, "along a": 10}, "hole_density_of_states_mass_mₑ": 21, "effective_density_of_valence_states_at_300_K_per_cm3": 2.4e+21, "valence_top_at": "near k = (0.5, 0.5, 0.41)", "distance_to_the_next_valence_band_eV": 0.0}, "ground_state": {"method": "r²SCAN", "program": "dft", "energy_above_hull_meV_per_atom": 61, "magnetic_order": "none"}, "notes_on_the_results": {"notes": ["HSE06 puts the valence top near k = (0.2, 1, 0.5), so the holes' masses may differ from these.", "The gap of these bands, 0.86 eV, is well under HSE06's with spin–orbit coupling, 2.54, but HSE06 can overstate the gaps of such compounds, so either may be the nearer."], "on_the_method": {"known_error": "We have no test on bands as narrow as its holes', whose masses depend strongly on the functional, and whose real carriers often hop as small polarons."}}, "run_times": {"this_property": ["r²SCAN single point with band energies, 5 runs (16 atoms, 96 k-points): from 10 s (bands at 50 k-points) to 25 s (bands at 320 k-points) on 16 vCPUs (AMD EPYC), summing to 93 s.", "r²SCAN single point with band energies (16 atoms, 96 k-points, bands at 1 k-point): 21 s on 4 vCPUs (AMD EPYC).", "BoltzTraP2, band interpolation and Boltzmann transport (16 atoms, 9 bands, 532 irreducible k-points): 6 s on 4 vCPUs (AMD EPYC).", "Together these used 27 vCPU-minutes."]}}